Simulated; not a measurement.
{"title": "The binding of Co–F pairs in Cu", "host": {"structure": "face-centred cubic", "space_group": "Fm-3m (225)", "sites_in_the_supercell": 108, "its_shortest_side_Å": 10.7}, "method": "Plane-wave PAW DFT in VASP 6.6.1, at 0 K and with no zero-point energy, in one periodic supercell of the ideal crystal. The learned potential PET-MAD proposed starts, and r²SCAN relaxed them. PBEsol and RPBE are single points on those structures, scaled to each one's own volume, and might themselves prefer others. All three share r²SCAN's corrections for a denser k-mesh and for elastic images. Relaxations were at a fixed lattice, at 420 eV on a 2×2×2 shifted mesh. The pairs' began shaken, and any symmetry that they nearly ended with was then made exact. The guests' values are from final single points at 500 eV, on a 4×4×4 shifted mesh, with Gaussian smearing of 0.2 eV extrapolated to none. The denser mesh is 6×6×6 shifted, with r²SCAN's density held, so VASP warns of its stress and forces, which aren't used. The potential relaxed 27 placings of the pair, and r²SCAN 4 of those: the nearest few, and the potential's lowest. So a lower form, or a bound one further apart, can have been missed. Sites are compared without the correction for images, with a replaced atom going to the bulk. Alone, Co was relaxed with spin. The pairs were relaxed with spin, from one set of starting moments. A run with spin began with a few cycles of PBEsol+U, which aren't meant to converge, so that its moments started full. No value has a U.", "definitions": "A binding energy is the total energy of the two lone guests' cells, less that of the pair's cell and the perfect one, so it's positive where they attract. It's corrected for each cell's elastic energy with its periodic images, by point dipoles in an anisotropic continuum, from r²SCAN's stresses and stiffness in all three methods. Each guest is on the site that r²SCAN found lowest for it alone, of those listed as tried, and may shift in a pair. Only the lowest place of each sort is given, and another, such as a second kind of void, can lie within 0.03 eV. The host lacks only the atoms that the guests replace. No further vacancy, antisite or third guest takes part, and nothing precipitates, though any of those may lie far lower. Spins are collinear, with no spin–orbit coupling. A relaxation volume is that by which the free crystal would swell, and a moment is that in the atom's own sphere. A guest's neighbours are the host's atoms up to 0.35 Å beyond its nearest. A lone guest's offset of under 0.1 Å from its site may only be left from a shaken start.", "lab_check": "Pairs of two substitutional guests narrowly missed one of our marks against measurements. For five first-neighbour pairs of In in Cu and Ag, measured by perturbed angular correlation (tabulated by Baumvol et al., Phys. Rev. B 22, 5115), r²SCAN's mean error is 0.032 eV, or 29% of their mean binding, where the mark was 30%. But its mean error in their differences is 78% of the mean difference, where the mark was 70%. The sign is right in those five, and in five of six others of In in Ag (measured by Sternik and Królas). The sixth, In–Mn, attracts in the lab, while r²SCAN finds next to no binding. No other host, and no non-metal guest, was checked.", "known_errors": "The cell's size is probably the largest error. Going from 108 to 256 atoms moved r²SCAN's binding energy of the closest pair by 0.004 eV (2%) for Al–Al in Cu and 0.005 (10%) for Cu–Cu in Al, but by 0.08 (48%) for Ti–O in Al, whose greatest fell by 0.06 (60%). So one of under about 0.1 eV may be the cell's, even where the methods agree. Relaxing at the coarser settings can leave 0.02 eV, which is 20% of a weak binding of 0.1 eV. In five cases, denser meshes moved r²SCAN's by up to 0.024 eV (at most 14% of a case's largest), and the other two methods', with the shared correction, by up to 0.04 (at most 42%). In two, a higher cutoff with harder datasets moved them by up to 0.008 eV (5%). Those tests moved a lone guest's relaxation volume by up to 1.3 Å³ (20%). A harder search with the same potential, from another seed, found no lower pair in 6 of 6 cases. All these tests were in Al or Cu, but for one of the self-consistent mesh in Mo. Halving the smearing moves a binding energy by 0.005 eV on average (5% of a weak one), and by up to 0.025. No second code has repeated these values.", "host's_volume_per_atom_Å³": {"r²SCAN": 11.39, "PBEsol": 11.31, "RPBE": 12.41}, "lone_guests_in_r²SCAN": {"Co": {"site": "in place of Cu", "neighbours_Å": "12 Cu at 2.53", "off_its_site_Å": 0.0, "Bader_charge": 0.2, "moment_μB": 1.87, "relaxation_volume_Å³": 0.6, "principal_elastic_dipoles_eV": [0.6, 0.6, 0.6]}, "F": {"site": "in place of Cu", "other_sites_tried_eV_above_it": {"between the sites": 0.93}, "neighbours_Å": "1 Cu at 2.26, 2 Cu at 2.35, 1 Cu at 2.45, 2 Cu at 2.49", "off_its_site_Å": 0.36, "Bader_charge": -0.75, "relaxation_volume_Å³": 0.9, "principal_elastic_dipoles_eV": [0.8, 0.9, 1.0]}}, "pairs": [{"distance_Å": 2.09, "binding_energy_eV": {"r²SCAN": 0.065, "PBEsol": -0.035, "RPBE": 0.015}, "of_which_the_corrections_eV": {"for_images": 0.001, "to_the_densest_mesh": -0.002}, "r²SCAN": {"their_sites'_distance_Å": 2.53, "shared_neighbours": 4, "change_in_relaxation_volume_Å³": 0.2, "host's_largest_move_Å": 0.07, "Co": {"neighbours_Å": "3 Cu at 2.51, 1 Cu at 2.52, 1 Cu at 2.54, 1 Cu at 2.55, 2 Cu at 2.57, 1 Cu at 2.58, 2 Cu at 2.59", "off_its_site_Å": 0.02, "Bader_charge": 0.33, "moment_μB": 1.87}, "F": {"neighbours_Å": "1 Cu at 2.31, 1 Cu at 2.36, 1 Cu at 2.43, 1 Cu at 2.48, 1 Cu at 2.50", "off_its_site_Å": 0.47, "Bader_charge": -0.75, "moment_μB": 0.01}}}, {"distance_Å": 2.12, "binding_energy_eV": {"r²SCAN": 0.063, "PBEsol": -0.066, "RPBE": -0.001}, "of_which_the_corrections_eV": {"for_images": 0.001, "to_the_densest_mesh": -0.001}, "r²SCAN": {"their_sites'_distance_Å": 2.53, "shared_neighbours": 2, "change_in_relaxation_volume_Å³": 0.6, "host's_largest_move_Å": 0.09, "Co": {"neighbours_Å": "2 Cu at 2.51, 1 Cu at 2.52, 2 Cu at 2.53, 1 Cu at 2.54, 2 Cu at 2.55, 1 Cu at 2.59, 2 Cu at 2.60", "off_its_site_Å": 0.03, "Bader_charge": 0.32, "moment_μB": 1.88}, "F": {"neighbours_Å": "2 Cu at 2.25, 1 Cu at 2.27", "off_its_site_Å": 0.57, "Bader_charge": -0.76, "moment_μB": 0.01}}}, {"distance_Å": 4.05, "binding_energy_eV": {"r²SCAN": -0.037, "PBEsol": -0.014, "RPBE": -0.023}, "of_which_the_corrections_eV": {"for_images": 0.0, "to_the_densest_mesh": -0.006}, "r²SCAN": {"their_sites'_distance_Å": 3.57, "shared_neighbours": 0, "change_in_relaxation_volume_Å³": 0.3, "host's_largest_move_Å": 0.07, "Co": {"neighbours_Å": "4 Cu at 2.52, 8 Cu at 2.53", "off_its_site_Å": 0.0, "Bader_charge": 0.18, "moment_μB": 1.86}, "F": {"neighbours_Å": "2 Cu at 2.23, 2 Cu at 2.32, 1 Cu at 2.52", "off_its_site_Å": 0.49, "Bader_charge": -0.75, "moment_μB": 0.0}}}, {"distance_Å": 4.61, "binding_energy_eV": {"r²SCAN": 0.009, "PBEsol": 0.022, "RPBE": 0.017}, "of_which_the_corrections_eV": {"for_images": 0.0, "to_the_densest_mesh": -0.001}, "r²SCAN": {"their_sites'_distance_Å": 4.37, "shared_neighbours": 0, "change_in_relaxation_volume_Å³": 0.0, "host's_largest_move_Å": 0.06, "Co": {"neighbours_Å": "1 Cu at 2.51, 2 Cu at 2.52, 8 Cu at 2.53, 1 Cu at 2.54", "off_its_site_Å": 0.01, "Bader_charge": 0.2, "moment_μB": 1.87}, "F": {"neighbours_Å": "2 Cu at 2.25, 1 Cu at 2.30, 2 Cu at 2.55, 1 Cu at 2.59", "off_its_site_Å": 0.4, "Bader_charge": -0.75, "moment_μB": 0.0}}}], "greatest_binding_energy_of_these_eV": {"r²SCAN": 0.065, "PBEsol": 0.022, "RPBE": 0.017}, "the_methods'_agreement": {"the_closest_form": "attracts in r²SCAN; repels in PBEsol; is within 0.02 eV of no binding in RPBE", "each_method's_lowest_form": "attracts in r²SCAN and PBEsol; is within 0.02 eV of no binding in RPBE", "methods_that_prefer_another_form_than_r²SCAN's_by_over_0.02_eV": ["PBEsol"]}, "pairing_constant": {"about": "The number of pairs over the product of the lone guests' numbers, all three counted per host atom, in a dilute solution at equilibrium. It's summed over the listed forms that bind, each by its number of orientations, and has no vibrational or magnetic entropy, so it's good only to an order of magnitude at best. It's less sure where a lone guest rattles on its site, as F does in Cu, whose 24 orientations could as well count as one. The guests may not move fast enough to reach it.", "log10_at_100_°C": {"r²SCAN": 1.2, "PBEsol": 0.6, "RPBE": 0.7}, "log10_at_400_°C": {"r²SCAN": 0.9, "PBEsol": 0.5, "RPBE": 0.6}}, "atoms_near_r²SCAN's_lowest_pair_Å": "Co 0.00 0.00 0.00; F 1.39 -1.56 -0.04; Cu -0.03 -1.83 -1.84; Cu -0.03 -1.82 1.83; Cu 1.81 0.02 -1.83; Cu 1.81 0.01 1.82; Cu -0.01 -3.63 0.00; Cu 0.01 1.77 1.77; Cu 0.01 1.77 -1.78; Cu -1.78 -0.02 1.77; Cu -1.78 -0.02 -1.78; Cu -1.80 1.78 0.00; Cu 1.81 1.79 0.00; Cu -1.81 -1.83 0.00; Cu 3.60 -0.01 0.00; Cu 1.80 -3.62 -1.81; Cu 1.79 -3.61 1.80; Cu 3.59 -1.81 -1.80; Cu 3.59 -1.81 1.80; Cu 3.57 -3.59 0.00", "run_times": ["a reference's energy against its size, by r²SCAN in VASP (1 atoms): 138 s on 32 vCPUs (AMD EPYC).", "a reference's energy against its size, by PBEsol in VASP (1 atoms): 50 s on 32 vCPUs (AMD EPYC).", "a reference's energy against its size, by RPBE in VASP (1 atoms): 55 s on 32 vCPUs (AMD EPYC).", "a relaxation by r²SCAN at the quick settings, in VASP, 10 runs (108 to 109 atoms): 539 to 27,995 s each on 32 vCPUs (AMD EPYC, Intel Xeon).", "the strained host, for its stiffness, by r²SCAN in VASP, 6 runs (1 atoms): 391 to 592 s each on 32 vCPUs (AMD EPYC).", "tests of the perfect cell for a distortion and a moment, by r²SCAN in VASP (108 atoms): 4,659 s on 32 vCPUs (AMD EPYC).", "a single point by r²SCAN at the final settings, and on a denser mesh with its density held, in VASP, 12 runs (108 to 109 atoms): 1,331 to 47,063 s each on 32 vCPUs (AMD EPYC, Intel Xeon).", "a search with the learned potential PET-MAD, 6 runs: 32 to 113 s each on 8 vCPUs (AMD EPYC, Intel Xeon).", "a single point by PBEsol at the final settings, in VASP, 7 runs (108 atoms): 366 to 19,295 s each on 32 vCPUs (AMD EPYC, Intel Xeon).", "a single point by RPBE at the final settings, in VASP, 7 runs (108 atoms): 449 to 16,217 s each on 32 vCPUs (AMD EPYC, Intel Xeon)."]}